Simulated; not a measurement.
{"material": "amorphous SiO₂/largely crystalline HfO₂ with an oxide layer of 50% Al and 50% Ba", "family": "dipole layers between amorphous silica and largely crystalline hafnia", "design": {"dopant": "Ba", "codopant": "Al", "share": 50}, "added_cations_1e14_per_cm2": {"Al": 3.63, "Ba": 3.63}, "method": "Learned potentials made this structure. NEP89 quenched the two films, and PET-MAD relaxed them, and then, with every mass set to 25 u, melted the middle of the stack at 5000 K, held it at 3200 K for 4.5 ps, cooled it to 1400 K in 9 ps and then to 100 K, and relaxed it. r²SCAN at 500 eV (PAW, Γ point, dipole correction) then relaxed it for up to 12 steps, towards 0.12 eV/Å. Atoms tagged 0 stayed where the potentials put them, and those tagged 2 moved as one body. The undoped stacks' and crystalline oxides' values were calculated beforehand in the DFT code, with the same PAW files. A threshold shift is the vacuum step of a blank, which is the same stack with a layer of HfO₂, less this stack's.", "check_against_measurements": "This method missed its check: for six elements, differences between mean shifts were 0.32 V off, where 0.25 was allowed and predicting no change gives 0.44. That supports a large change's direction, and not its size. The other quantities are unchecked. Measured with Al alone, in other stacks: +40 mV for each 10¹⁴/cm² (Suarez-Segovia et al., IEEE Electron Device Letters), and +0.12 V for 0.56 nm of its oxide (Zheng et al., IEEE Transactions on Electron Devices, 2022). No measured shift was compared for Ba.", "limits": "There is no silicon channel, gate metal or fixed charge, and the layer was put at the interface by hand. The potentials have no explicit long-range electrostatics. PET-MAD's energies favour large dipoles more than r²SCAN's do, so it probably exaggerates differences between layers. The slab's free faces can set its gap. The melt's height is fixed by an assumed volume for each oxide, which the added thickness mostly repeats.", "note": "This is one small glass. Its step scatters from glass to glass by 0.6 to 1.2 V, depending on the layer, so only the mean of many is a prediction. A state's shares are as the DFT code divides it among the atoms, and another division would give other shares.", "zero_of_the_shifts": "The blank only adds HfO₂ to HfO₂, which should shift nothing, yet its vacuum step lies 0.26 ± 0.05 V from that of the stack with no layer, for an unknown cause. So the zero of these shifts is unsure by about that much, and those from the blank were mostly more negative than the measured ones.", "threshold_shift_of_all_cells_V": {"mean": -0.695, "standard_error": 0.081, "cells": 128, "mean_from_the_stack_with_no_layer": -0.43}, "r2SCAN": {"vacuum_step_hafnia_less_silica_eV": -1.047, "slab_gap_eV": 4.402, "highest_filled_state_shares": {"O": 0.95, "Si": 0.0, "Hf": 0.04, "Al": 0.0, "Ba": 0.0}, "lowest_empty_state_shares": {"O": 0.51, "Si": 0.03, "Hf": 0.29, "Al": 0.03, "Ba": 0.15}, "threshold_shift_V": -0.744, "largest_force_left_eV_per_angstrom": 0.09, "dopants": {"Al": {"effective_coordination_number": 4.17, "oxygen_bond_angstrom": 1.802, "share_of_its_oxygens_on_Si": 0.4, "share_of_its_oxygens_on_Hf": 0.53}, "Ba": {"effective_coordination_number": 6.3, "oxygen_bond_angstrom": 2.785, "share_of_its_oxygens_on_Si": 0.71, "share_of_its_oxygens_on_Hf": 0.38}}, "Si_O_Si_bridges": 43, "oxygens_on_one_Si": 11, "O_O_bonds": 0}, "structure_from_the_learned_potentials": {"cell_angstrom": [10.5, 10.5, 29.0], "elements": "O O Si O Si O Si O O O O Si O Si O O Si O O O O O O Si O O O O Si O O O Si Si Si O O Si O O Si O Si O O Si Si O O Si O Si Si O Si Si O O O O O O O O O O O Si O O Si Si Hf O O Hf O Hf Hf O O O O O O Hf O Hf O O O O O Hf Hf O Hf Hf O O Hf Hf O O Hf Hf Hf O O Hf O Hf O O O O O O Hf Hf O O O Hf O Hf O O O O O O O O O O O O Hf O O O Hf Hf Al Ba Al O O O O O Ba Al Ba O O O Ba Al O O", "tags": "111000110001001010101111110011110111101001001100010100001011100110110101222222112212222211212222122111211211212111222212121211211121111121121121111111111111111111", "positions_angstrom": [[6.584, 2.773, 10.356], [5.009, 4.783, 9.505], [0.586, 6.842, 11.102], [10.055, 2.446, 8.98], [4.059, 4.326, 6.03], [10.076, 6.903, 7.822], [2.123, 4.512, 11.769], [7.714, 1.645, 12.379], [9.13, 8.247, 5.944], [6.52, 6.773, 7.785], [8.006, 0.011, 5.876], [4.937, 9.574, 10.86], [5.602, 4.932, 5.965], [1.937, 6.441, 5.723], [1.325, 7.419, 9.793], [5.473, 0.71, 6.613], [8.348, 6.39, 10.689], [7.048, 4.171, 8.017], [8.099, 6.969, 12.214], [9.766, 10.467, 7.729], [9.014, 0.512, 10.273], [5.617, 8.286, 9.985], [3.777, 10.306, 9.993], [3.154, 1.206, 9.49], [3.877, 2.617, 9.875], [9.863, 5.878, 10.607], [3.003, 5.303, 5.185], [2.064, 6.485, 7.348], [8.863, 0.603, 11.871], [1.37, 5.936, 12.223], [1.798, 3.668, 8.864], [5.863, 4.649, 13.92], [3.913, 1.186, 6.457], [9.04, 8.219, 12.75], [6.465, 4.15, 9.533], [4.269, 8.137, 16.184], [2.943, 5.075, 10.496], [9.46, 9.825, 6.239], [7.279, 5.229, 10.495], [7.665, 1.368, 8.07], [1.809, 9.397, 5.98], [8.122, 7.635, 9.688], [6.841, 5.403, 6.962], [6.835, 9.361, 7.989], [8.402, 9.63, 12.376], [0.931, 2.728, 9.803], [6.793, 7.977, 8.844], [0.389, 10.054, 5.455], [3.007, 0.001, 5.747], [6.158, 5.458, 15.35], [3.948, 2.685, 5.738], [3.431, 4.121, 9.138], [1.074, 7.456, 8.183], [0.328, 6.162, 5.418], [9.141, 1.09, 8.745], [9.542, 6.713, 6.296], [1.178, 1.032, 14.969], [3.537, 4.511, 7.511], [6.53, 7.003, 15.153], [9.651, 5.98, 18.017], [0.962, 3.452, 11.317], [3.166, 1.264, 7.902], [1.465, 8.93, 7.543], [6.031, 0.274, 11.031], [4.424, 8.939, 12.225], [2.218, 7.992, 5.218], [9.095, 0.28, 14.857], [6.263, 1.775, 11.595], [8.254, 5.712, 6.182], [1.624, 1.264, 10.037], [6.946, 0.243, 7.119], [10.24, 1.282, 14.296], [9.816, 8.745, 23.378], [2.812, 2.248, 21.809], [8.061, 4.652, 23.805], [8.065, 0.838, 22.29], [9.81, 2.25, 21.806], [4.563, 0.838, 22.293], [4.023, 3.82, 17.252], [8.017, 0.919, 20.063], [2.813, 7.496, 21.793], [1.064, 9.89, 23.81], [9.232, 8.012, 14.326], [8.067, 9.894, 23.811], [9.814, 4.969, 21.99], [6.315, 8.747, 23.382], [6.313, 10.223, 22.001], [1.066, 6.084, 22.273], [5.207, 2.193, 12.735], [9.584, 9.076, 17.105], [4.561, 9.894, 23.816], [1.055, 6.21, 20.085], [9.819, 7.496, 21.79], [2.815, 3.501, 23.391], [6.314, 3.505, 23.386], [8.062, 2.208, 23.762], [2.943, 0.817, 19.436], [9.812, 3.502, 23.388], [9.816, 10.223, 21.994], [8.099, 3.421, 19.4], [7.9, 10.142, 18.233], [7.665, 5.04, 18.238], [4.565, 2.206, 23.766], [0.179, 3.441, 18.353], [6.394, 7.684, 19.666], [1.064, 0.837, 22.288], [9.697, 2.149, 19.643], [1.894, 0.682, 17.559], [1.064, 7.448, 23.749], [9.759, 7.305, 19.662], [1.064, 4.646, 23.806], [1.214, 5.215, 17.801], [3.119, 4.123, 12.974], [6.042, 9.154, 18.402], [6.314, 4.97, 21.985], [8.067, 7.454, 23.744], [6.309, 2.249, 21.806], [2.816, 4.966, 21.992], [2.771, 7.401, 19.664], [8.065, 6.087, 22.271], [1.584, 5.944, 15.866], [4.566, 4.65, 23.807], [4.047, 2.185, 18.423], [2.814, 8.745, 23.381], [1.053, 1.193, 20.155], [0.679, 2.097, 16.788], [1.06, 2.203, 23.763], [4.598, 6.77, 20.106], [9.641, 1.084, 17.882], [9.872, 2.712, 15.066], [6.316, 7.499, 21.792], [0.488, 8.781, 19.436], [4.439, 2.677, 15.408], [2.998, 9.337, 19.116], [3.042, 5.175, 18.494], [4.753, 5.326, 16.136], [4.568, 7.453, 23.744], [6.765, 1.283, 17.808], [6.158, 2.212, 19.42], [2.814, 10.221, 21.997], [7.188, 9.394, 16.208], [4.787, 0.843, 20.271], [4.564, 6.085, 22.271], [1.062, 9.31, 17.589], [2.678, 7.357, 16.177], [3.474, 10.301, 14.605], [8.797, 9.2, 15.539], [5.855, 3.994, 18.398], [10.195, 1.115, 12.67], [7.447, 4.692, 16.133], [10.46, 8.06, 11.969], [1.742, 8.805, 15.74], [7.103, 2.045, 15.38], [6.0, 8.039, 16.608], [4.959, 6.402, 11.966], [1.911, 7.363, 17.815], [6.588, 6.752, 17.859], [7.908, 6.18, 20.077], [9.971, 5.436, 14.66], [4.516, 3.429, 13.823], [8.238, 8.698, 19.635], [2.014, 3.554, 16.691]]}, "structure_after_r2SCAN": {"cell_angstrom": [10.5, 10.5, 29.0], "elements": "O O Si O Si O Si O O O O Si O Si O O Si O O O O O O Si O O O O Si O O O Si Si Si O O Si O O Si O Si O O Si Si O O Si O Si Si O Si Si O O O O O O O O O O O Si O O Si Si Hf O O Hf O Hf Hf O O O O O O Hf O Hf O O O O O Hf Hf O Hf Hf O O Hf Hf O O Hf Hf Hf O O Hf O Hf O O O O O O Hf Hf O O O Hf O Hf O O O O O O O O O O O O Hf O O O Hf Hf Al Ba Al O O O O O Ba Al Ba O O O Ba Al O O", "tags": "111000110001001010101111110011110111101001001100010100001011100110110101222222112212222211212222122111211211212111222212121211211121111121121121111111111111111111", "positions_angstrom": [[6.591, 2.748, 10.319], [5.005, 4.758, 9.51], [0.599, 6.843, 11.063], [10.055, 2.446, 8.98], [4.059, 4.326, 6.03], [10.076, 6.903, 7.822], [2.132, 4.522, 11.714], [7.675, 1.55, 12.309], [9.13, 8.247, 5.944], [6.52, 6.773, 7.785], [8.006, 0.011, 5.876], [4.942, 9.554, 10.803], [5.602, 4.932, 5.965], [1.937, 6.441, 5.723], [1.354, 7.439, 9.778], [5.473, 0.71, 6.613], [8.372, 6.351, 10.626], [7.048, 4.171, 8.017], [8.119, 6.882, 12.156], [9.766, 10.467, 7.729], [8.966, 0.412, 10.206], [5.597, 8.246, 9.954], [3.754, 10.283, 9.973], [3.14, 1.192, 9.49], [3.867, 2.602, 9.878], [9.898, 5.86, 10.547], [3.003, 5.303, 5.185], [2.064, 6.485, 7.348], [8.796, 0.482, 11.789], [1.388, 5.946, 12.182], [1.806, 3.637, 8.842], [5.925, 4.426, 13.603], [3.913, 1.186, 6.457], [9.032, 8.139, 12.7], [6.458, 4.134, 9.524], [4.12, 7.94, 15.839], [2.92, 5.096, 10.434], [9.46, 9.825, 6.239], [7.309, 5.19, 10.452], [7.665, 1.368, 8.07], [1.809, 9.397, 5.98], [8.131, 7.623, 9.664], [6.841, 5.403, 6.962], [6.835, 9.361, 7.989], [8.324, 9.526, 12.34], [0.929, 2.724, 9.797], [6.793, 7.977, 8.844], [0.389, 10.054, 5.455], [3.007, 0.001, 5.747], [6.213, 5.287, 14.99], [3.948, 2.685, 5.738], [3.432, 4.108, 9.131], [1.074, 7.456, 8.183], [0.328, 6.162, 5.418], [9.141, 1.09, 8.745], [9.542, 6.713, 6.296], [1.307, 1.086, 14.627], [3.537, 4.511, 7.511], [6.427, 6.855, 14.706], [9.596, 5.811, 17.573], [0.947, 3.468, 11.295], [3.166, 1.264, 7.902], [1.465, 8.93, 7.543], [6.078, 0.221, 10.847], [4.479, 8.976, 12.208], [2.218, 7.992, 5.218], [9.311, 0.032, 14.777], [6.24, 1.695, 11.491], [8.254, 5.712, 6.182], [1.613, 1.258, 10.037], [6.946, 0.243, 7.119], [10.298, 1.125, 14.108], [9.762, 8.454, 22.935], [2.758, 1.956, 21.367], [8.007, 4.36, 23.362], [8.011, 0.546, 21.847], [9.756, 1.958, 21.364], [4.509, 0.546, 21.85], [4.02, 3.802, 16.975], [8.002, 0.692, 19.648], [2.758, 7.204, 21.35], [1.01, 9.598, 23.367], [9.273, 7.818, 14.243], [8.013, 9.602, 23.368], [9.76, 4.677, 21.548], [6.261, 8.455, 22.939], [6.259, 9.931, 21.558], [1.012, 5.792, 21.83], [5.129, 2.003, 12.605], [9.445, 8.734, 17.124], [4.507, 9.602, 23.373], [0.955, 5.989, 19.634], [9.765, 7.204, 21.348], [2.76, 3.21, 22.948], [6.259, 3.213, 22.943], [8.008, 1.916, 23.319], [2.948, 0.753, 19.118], [9.758, 3.21, 22.946], [9.761, 9.931, 21.552], [8.072, 3.169, 18.954], [7.702, 9.872, 17.972], [7.718, 4.847, 17.842], [4.511, 1.914, 23.324], [0.157, 3.292, 18.03], [6.304, 7.377, 19.254], [1.01, 0.545, 21.846], [9.68, 1.916, 19.234], [2.062, 0.721, 17.222], [1.01, 7.156, 23.306], [9.698, 7.24, 19.18], [1.01, 4.354, 23.364], [1.128, 5.157, 17.444], [3.13, 4.088, 12.888], [5.912, 8.88, 18.008], [6.26, 4.678, 21.542], [8.013, 7.162, 23.301], [6.255, 1.957, 21.363], [2.762, 4.674, 21.55], [2.663, 7.25, 19.244], [8.011, 5.795, 21.828], [1.462, 5.945, 15.503], [4.511, 4.359, 23.364], [4.016, 2.29, 18.337], [2.76, 8.453, 22.938], [0.999, 0.919, 19.736], [0.772, 2.046, 16.472], [1.006, 1.911, 23.32], [4.512, 6.576, 19.7], [9.875, 0.758, 17.54], [9.828, 2.533, 14.861], [6.262, 7.207, 21.349], [0.526, 8.632, 19.352], [4.444, 2.537, 15.24], [2.871, 9.244, 18.66], [3.014, 5.288, 18.059], [4.818, 5.153, 15.773], [4.514, 7.161, 23.301], [6.657, 1.065, 17.475], [6.104, 2.079, 19.061], [2.76, 9.929, 21.554], [7.174, 9.19, 15.889], [4.806, 0.549, 19.826], [4.51, 5.793, 21.829], [0.961, 9.43, 17.52], [2.408, 7.415, 15.891], [3.539, 10.321, 14.584], [8.869, 8.982, 15.46], [5.883, 3.866, 17.999], [10.16, 0.989, 12.499], [7.524, 4.559, 15.723], [10.444, 8.067, 11.892], [1.569, 8.954, 15.636], [7.126, 1.855, 15.118], [5.899, 7.835, 16.217], [4.994, 6.453, 12.04], [1.596, 7.324, 17.504], [6.594, 6.545, 17.41], [7.877, 5.934, 19.639], [9.913, 5.198, 14.287], [4.508, 3.3, 13.658], [8.067, 8.492, 19.415], [2.018, 3.559, 16.363]]}, "run_times": ["melt and quench of 2 cells with the learned potential PET-MAD, 64 runs (162 atoms): 2,515 to 5,271 s each on 4 vCPUs (AMD EPYC, Intel Xeon).", "r²SCAN relaxation, 128 runs (162 atoms): 84 to 915 s each on 16 vCPUs (AMD EPYC, Intel Xeon).", "HSE06 single point, 4 runs (162 atoms): 379 to 1,149 s each on 16 vCPUs (AMD EPYC, Intel Xeon)."]}